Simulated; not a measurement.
{"formula": "Sn5As4S", "space_group": "I4/mmm", "property": "Mössbauer parameters", "of": {"nucleus": "119Sn"}, "method": {"name": "r²SCAN", "program": "dft", "known_error": "In our tests its isomer shifts missed 27 measured ones by 0.12 mm/s on average, and its splittings were typically a quarter off, and too large for tin(II)."}, "notes": ["The parameters are for atoms at rest. Velocities are for the γ ray of 23.87 keV. The splitting has the sign of eQVzz, for the excited level's tabulated quadrupole moment Q of −132 mb (Stone, IAEA, INDC(NDS)-0833, 2021). A site's number counts its element's sites in the structure's order.", "The isomer shift is against CaSnO₃ or SnO₂, from the density at the nucleus by a straight line that is fitted to the measured shifts of 27 sites. How well it ranks similar crystals hasn't been tested.", "Spin–orbit coupling is left out, which can move the gradients at and beside Sn. In our tests it moved some heavy elements' by next to nothing, and Bi's in Bi₂Se₃ by over half."], "structure": {"cell": {"a": 4.062, "c": 28.93}, "sites": [["Sn", "2a", 0, 0, 0], ["Sn", "4e", 0, 0, 0.1998], ["Sn", "4e", 0, 0, 0.3989], ["As", "4e", 0, 0, 0.0996], ["As", "4e", 0, 0, 0.2999], ["S", "2b", 0, 0, 0.5]], "relaxed_in": "r²SCAN", "starting_structure": "a calculated one from the Alexandria database"}, "values": {"sites": {"Sn1": {"isomer_shift_mm_per_s": 3.33, "quadrupole_splitting_mm_per_s": 1.47, "Vzz_1e21_V_per_m2": -17.7, "asymmetry": 0, "Vzz_axis": "along c (towards a neighbouring As)"}, "Sn2": {"isomer_shift_mm_per_s": 2.58, "quadrupole_splitting_mm_per_s": -0.11, "Vzz_1e21_V_per_m2": 1.28, "asymmetry": 0, "Vzz_axis": "along c (towards a neighbouring As)"}, "Sn3": {"isomer_shift_mm_per_s": 2.68, "quadrupole_splitting_mm_per_s": -0.6, "Vzz_1e21_V_per_m2": 7.19, "asymmetry": 0, "Vzz_axis": "along c (along its bonds to As and S)"}}, "mean_isomer_shift_mm_per_s": 2.77}, "ground_state": {"method": "r²SCAN", "program": "dft", "energy_above_hull_meV_per_atom": 52, "magnetic_order": "none"}, "notes_on_the_results": {"notes": ["At Sn2, a coarser mesh of k-points changes the quadrupole splitting by 0.01 mm/s.", "By Löwdin's projections, Sn1's valence shell holds 1.76 s and 1.81 p electrons, of which the p orbital along the axis of Vzz holds 0.71 electrons, and the two across it 0.55 each on average; Sn2's valence shell holds 1.58 s and 2.10 p electrons, of which the p orbital along the axis of Vzz holds 0.70 electrons, and the two across it 0.70 each on average; Sn3's valence shell holds 1.60 s and 2.04 p electrons, of which the p orbital along the axis of Vzz holds 0.64 electrons, and the two across it 0.70 each on average. These counts move charge from anions to cations, so they compare only between sites with like neighbours, and to about 0.03 electron. In our tests an imbalance of under 0.2 electron followed the gradient poorly. In a few test crystals an s electron was worth about +3.6 mm/s of shift, and a p electron −0.4."]}, "run_times": {"this_property": ["r²SCAN single point with electric field gradients, 2 runs (10 atoms): 12 s (1,024 k-points) and 14 s (1,600 k-points) on 16 vCPUs (AMD EPYC).", "r²SCAN single point (10 atoms, 400 k-points): 20 s on 4 vCPUs (AMD EPYC).", "Together these used 8.3 vCPU-minutes."]}}